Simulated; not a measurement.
{"formula": "Mo3Pd2N", "space_group": "P4_132", "property": "surface energy and work function", "of": {"face": "(1 1 1)", "terminations": ["Pd, with Mo3N at 0.22 Å beneath it as cut", "3 Pd, with 3 Mo at 0.63 Å beneath it as cut"]}, "method": {"name": "r²SCAN on a slab", "program": "dft", "known_error": "In our r²SCAN tests, work functions were 0.2 eV too low on average and up to 0.7 (37 faces of 16 crystals), and five elements' mean surface energies within 21% of measurement; compounds' are untested."}, "notes": ["The surface stress is rough: in our test on one face of a metal, it went from 0.8 to 1.9 N/m with the mesh and the thickness.", "The cut breaks 29.8 Mo–Pd (2.75 to 2.89 Å), 14.9 Mo–Mo (2.86 to 2.89 Å), 7.4 Mo–N (2.14 Å) and 7.4 Pd–Pd (2.57 Å) bonds per nm², for the two new faces together.", "The slab's two sides differ, so its energy and stress are their means, and any pair of numbers is in the order of the terminations.", "The slab is bare and stoichiometric. A learned potential (PET-OMat) chose its cut and starting positions, from which r²SCAN relaxed it, with its middle held. A reconstruction may have been missed, and no other thickness was tried."], "structure": {"cell": {"a": 6.823}, "sites": [["Mo", "12d", 0.125, 0.2019, 0.4519], ["Pd", "8c", 0.0601, 0.0601, 0.0601], ["N", "4a", 0.375, 0.375, 0.375]], "relaxed_in": "r²SCAN", "starting_structure": "a measured one from the Crystallography Open Database", "slab": {"atoms": 72, "thickness_A": 11.8, "surface_cell": {"a": 9.65, "b": 9.65, "gamma": 60.0}}}, "values": {"mean_surface_energy_J_per_m2": 2.55, "work_function_eV": [4.14, 4.25], "mean_tensile_surface_stress_averaged_over_directions_N_per_m": 3.0, "outer_atoms_move_out_from_slab_middle_A": [{"Pd": 0.01}, {"Pd": 0.06}]}, "ground_state": {"method": "r²SCAN", "program": "dft", "energy_above_hull_meV_per_atom": 0, "magnetic_order": "none"}, "notes_on_the_results": {"notes": ["Another cut of this face gives 2.56 J/m², as the mean of its two sides."]}, "run_times": {"this_property": ["The learned potential PET-OMat, first guess at the structure, which DFT may not use (24 atoms): 15 s on 4 vCPUs (Intel Xeon).", "The learned potential PET-OMat, screening and relaxations of candidate slabs, 5 runs: from 65 s (at most 112 atoms, 1 face) to 1.8 min (at most 144 atoms, 3 faces) on 16 vCPUs (AMD EPYC), summing to 8.0 min.", "r²SCAN relaxation in a fixed cell, 2 runs (cell with vacuum): 3.5 min (72 atoms, 24 k-points, 8 steps) and 7.9 min (96 atoms, 16 k-points, 7 steps) on 16 vCPUs (Intel Xeon).", "r²SCAN single point, 3 runs: from 1.8 min (48 atoms, 360 k-points) to 9.6 min (96 atoms, 36 k-points, cell with vacuum) on 16 vCPUs (Intel Xeon), summing to 14 min.", "r²SCAN single point, 5 runs: from 2.8 min (24 atoms, 640 k-points) to 9.8 min (72 atoms, 36 k-points, cell with vacuum) on 4 vCPUs (Intel Xeon), summing to 31 min.", "r²SCAN single point (48 atoms, 64 k-points, cell with vacuum): 2.3 min on 16 vCPUs (Intel Xeon).", "r²SCAN relaxation in a fixed cell, 3 runs (cell with vacuum): from 86 s (72 atoms, 16 k-points, 7 steps) to 2.1 min (72 atoms, 16 k-points, 9 steps) on 16 vCPUs (AMD EPYC), summing to 5.0 min.", "Together these used 13 vCPU-hours.", "These runs were for 5 cuts of its faces together."]}}